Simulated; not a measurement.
{"formula": "SrAu2Zn5", "space_group": "Immm", "property": "electric field gradients and quadrupole couplings", "method": {"name": "r²SCAN", "program": "dft", "known_error": "These runs use's own PAW data, which differ from the ground state's."}, "notes": ["The gradients are for atoms at rest. Vzz is the tensor's principal value of largest size. A coupling is the size of eQVzz/h, for the isotope's tabulated quadrupole moment Q (Stone, IAEA, INDC(NDS)-0833, 2021). A site's number counts its element's sites in the structure's order.", "Spin–orbit coupling is left out, which can move the gradients at and beside Au. In our tests it moved some heavy elements' by next to nothing, and Bi's in Bi₂Se₃ by over half."], "caution": "Some of these results are doubtful; see the notes after them.", "structure": {"cell": {"a": 4.101, "b": 7.297, "c": 10.159}, "sites": [["Sr", "2a", 0, 0, 0], ["Au", "4j", 0.5, 0, 0.2494], ["Zn", "2d", 0.5, 0, 0.5], ["Zn", "8l", 0, 0.1834, 0.3644]], "relaxed_in": "r²SCAN", "starting_structure": "a calculated one from the Alexandria database"}, "values": {"sites": {"Sr": {"Vzz_1e21_V_per_m2": 5.73, "asymmetry": 0.38, "isotope": "87Sr", "quadrupole_coupling_size_MHz": 42.2, "highest_NQR_line_MHz": 6.96}, "Au": {"Vzz_1e21_V_per_m2": -13.3, "asymmetry": 0.54, "Vzz_axis": "along c (towards a neighbouring Zn)", "isotope": "197Au", "quadrupole_coupling_size_MHz": 175, "highest_NQR_line_MHz": 91.8}, "Zn1": {"Vzz_1e21_V_per_m2": -6.75, "asymmetry": 0.27, "isotope": "67Zn", "quadrupole_coupling_size_MHz": 19.9, "highest_NQR_line_MHz": 5.89}, "Zn2": {"Vzz_1e21_V_per_m2": -3.09, "asymmetry": 0.09, "isotope": "67Zn", "quadrupole_coupling_size_MHz": 9.1, "highest_NQR_line_MHz": 2.73}}}, "ground_state": {"method": "r²SCAN", "program": "dft", "energy_above_hull_meV_per_atom": 59, "magnetic_order": "none"}, "notes_on_the_results": {"notes": ["By Löwdin's projections in the DFT code, Au's d orbitals hold 9.75 electrons, and dxy + dx²−y² − (dxz + dyz)/2 − dz² is +0.02, with z along the axis of Vzz. These counts move charge from anions to cations, so they compare only between sites with like neighbours, and to about 0.03 electron. A positive imbalance makes Vzz more positive, but uneven p orbitals, which aren't counted, often outweigh it.", "The gradient at Au is less sure than the known error says. Those of linear gold(I) were 11 to 38% too small, and those of square-planar gold(III) up to 1.9 mm/s off, most of all where the measured one is near zero.", "At Sr, Zn1 and Zn2, a coarser mesh of k-points may change the gradient by up to a quarter, or by 0.04 × 10²¹ V/m² where it is small."]}, "run_times": {"this_property": ["r²SCAN single point with electric field gradients (8 atoms, 2,560 k-points): 53 s on 4 vCPUs (Intel Xeon).", "r²SCAN single point with electric field gradients on a coarser k-mesh as a check (8 atoms, 1,536 k-points): 1.8 min on 4 vCPUs (Intel Xeon).", "r²SCAN single point (8 atoms, 576 k-points): 36 s on 4 vCPUs (AMD EPYC).", "Together these used 13 vCPU-minutes."]}}